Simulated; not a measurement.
{"formula": "YCuAgAl", "space_group": "F-43m", "property": "Bader charges", "method": {"name": "r²SCAN, with Bader's analysis of the density", "program": "our DFT code", "known_error": "In our tests on over 100 crystals, our DFT code's and VASP's mean charges of an element differed by 0.01 e in the median, and by about 0.3 e at most, in perchlorates, where our DFT code's match a calculation with all the electrons."}, "notes": ["A Bader charge is not an oxidation state: in a salt it's usually smaller, and in an alloy it also counts how the atoms share the space.", "Our own script averages the atoms' charges, and gives any maximum of the density on a bond between two like atoms of a non-metal or metalloid to those atoms.", "Electrons between the atoms, as in an electride, count as an atom's unless the density has a maximum there."], "structure": {"cell": {"a": 6.626}, "sites": [["Y", "4a", 0, 0, 0], ["Cu", "4c", 0.25, 0.25, 0.25], ["Ag", "4d", 0.75, 0.75, 0.75], ["Al", "4b", 0.5, 0.5, 0.5]], "relaxed_in": "r²SCAN", "starting_structure": "a calculated one from the Open Quantum Materials Database"}, "values": {"mean_charges_e": {"Y": 1.61, "Cu": -0.85, "Ag": -1.12, "Al": 0.37}, "mean_basin_volumes_Å3": {"Y": 14.6, "Cu": 19.1, "Ag": 22.9, "Al": 16.2}}, "ground_state": {"method": "r²SCAN", "program": "our DFT code", "energy_above_hull_meV_per_atom": 102, "magnetic_order": "none"}, "run_times": {"this_property": ["Our DFT code, r²SCAN single point with Bader charges (4 atoms, 14×14×14 k-mesh): 21 s on 4 vCPUs (Intel Xeon)."]}}